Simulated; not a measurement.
{"material": "amorphous Y₀.₈Ga₀.₂O₁.₅ on 4H-SiC", "family": "amorphous insulators on GaN and silicon carbide", "design": {"channel": "4H-SiC", "host": "Y", "guest": "Ga", "share": 0.2, "nitrogen": 0}, "what": "one periodic stack of amorphous Y₀.₈Ga₀.₂O₁.₅ and 4H-SiC(0001), with two interfaces", "formula": "Ga8Y32C120H24O72Si120", "method": "Quenched from the melt with the learned potential PET-MAD, and partly relaxed in r²SCAN with the channel's inner planes held. The barriers use this stack's line-up, HSE06 edges for the channel, and dielectric-dependent PBE0 edges for the vibrating glass. The channel is two mirrored halves, whose backs are capped with hydrogen and face each other across a gap.", "check_against_measurements": {"summary": "Barriers for holes were compared with 18 photoemission values from three groups, mostly of simple oxides on GaN. A change of insulator within one group's values was 0.63 eV off, against 1.03 eV for predicting no change, but among the metal oxides alone it was hardly better than predicting no change. Barriers for electrons failed the same check (1.6 eV off, no better than no change), and oxynitrides, the interface's own dipole and the other properties are unchecked.", "properties": {"barrier for holes": {"bar": "missed, with an error in a change of 0.63 eV, where 0.5 was allowed and predicting no change gives 1.03", "least_change_taken_as_resolved": "0.65 eV"}}, "failed": {"barrier for electrons": "an error in a change of 1.63 eV, against a bar of 0.50 and 1.60 for predicting no change"}}, "known_limit": "Against 12 measured cases on GaN and SiC, ten of this method's conduction edges were within about 0.8 eV, as often high as low. MgO's was about 3 eV too low, and that of an oxide of Al and Ti 1.5 eV too high. So a change in the barrier for electrons between insulators was no better than predicting none.", "caveats": ["By our own rule, a cell is partly crystallised if its cations' strongest Bragg peak is over half a perfect crystal's. Glassy ones have 0.15 to 0.4 of it, and some lie between.", "The hybrid's gaps of these glasses can miss those of real films by about 2 eV either way. Silica's is 9.9 eV against a measured 8.9 (Afanas'ev and Stesmans, 2000), and MgO's barriers on GaN are 2.3 eV for holes and 0.1 for electrons, against a measured 1.2 and 2.8 (Supardan and colleagues, 2019)."], "quench_ps": 13.8, "partly_crystallised": false, "strongest_bragg_peak_of_the_cations": 0.283, "barriers_ev": {"electrons": 0.139, "holes": 2.259}, "r2scan_gap_at_one_k_point_ev": 2.664, "largest_force_left_ev_angstrom": 0.161, "structure_from_learned_potential": {"lattice_angstrom": [[9.228, 5.328, 0.0], [-9.228, 5.328, 0.0], [0.0, 0.0, 45.42]], "sites_fractional": [["Si", 0.0022, 0.5003, 0.6037], ["Si", 0.1727, 0.8424, 0.6018], ["Si", 0.0019, 0.0018, 0.6027], ["Si", 0.1674, 0.3316, 0.6028], ["Si", 0.3342, 0.6665, 0.6029], ["Si", 0.3373, 0.1676, 0.6015], ["Si", 0.4993, 0.5016, 0.6054], ["Si", 0.6673, 0.8338, 0.6049], ["Si", 0.5024, 0.0027, 0.6044], ["Si", 0.6651, 0.3355, 0.6054], ["Si", 0.8373, 0.6695, 0.6054], ["Si", 0.8341, 0.1671, 0.6036], ["C", 0.1676, 0.6696, 0.59], ["C", 0.339, 0.0033, 0.5882], ["C", 0.168, 0.1661, 0.589], ["C", 0.3334, 0.4995, 0.5897], ["C", 0.5017, 0.8346, 0.5901], ["C", 0.502, 0.3372, 0.5899], ["C", 0.6683, 0.6672, 0.5913], ["C", 0.834, 0.0001, 0.5901], ["C", 0.6686, 0.1699, 0.5906], ["C", 0.8342, 0.5012, 0.591], ["C", 0.001, 0.8352, 0.5896], ["C", 0.001, 0.3335, 0.5895], ["Si", 0.1667, 0.6671, 0.548], ["Si", 0.3347, 0.0005, 0.5473], ["Si", 0.1666, 0.1664, 0.5476], ["Si", 0.3336, 0.4998, 0.5481], ["Si", 0.5004, 0.8336, 0.5483], ["Si", 0.5008, 0.3345, 0.5482], ["Si", 0.6668, 0.6665, 0.5489], ["Si", 0.8332, 0.9998, 0.5481], ["Si", 0.6669, 0.1675, 0.5485], ["Si", 0.833, 0.5, 0.5487], ["Si", 0.9996, 0.8334, 0.5479], ["Si", 0.9999, 0.3333, 0.5479], ["C", 0.1667, 0.5, 0.5342], ["C", 0.3333, 0.8333, 0.5342], ["C", 0.1667, 1.0, 0.5342], ["C", 0.3333, 0.3333, 0.5342], ["C", 0.5, 0.6667, 0.5342], ["C", 0.5, 0.1667, 0.5342], ["C", 0.6667, 0.5, 0.5342], ["C", 0.8333, 0.8333, 0.5342], ["C", 0.6667, 1.0, 0.5342], ["C", 0.8333, 0.3333, 0.5342], ["C", 0.0, 0.6667, 0.5342], ["C", 0.0, 0.1667, 0.5342], ["Si", 0.1667, 0.5, 0.4925], ["Si", 0.3333, 0.8333, 0.4925], ["Si", 0.1667, 1.0, 0.4925], ["Si", 0.3333, 0.3333, 0.4925], ["Si", 0.5, 0.6667, 0.4925], ["Si", 0.5, 0.1667, 0.4925], ["Si", 0.6667, 0.5, 0.4925], ["Si", 0.8333, 0.8333, 0.4925], ["Si", 0.6667, 1.0, 0.4925], ["Si", 0.8333, 0.3333, 0.4925], ["Si", 0.0, 0.6667, 0.4925], ["Si", 0.0, 0.1667, 0.4925], ["C", 0.1667, 0.6667, 0.4786], ["C", 0.3333, 0.0, 0.4786], ["C", 0.1667, 0.1667, 0.4786], ["C", 0.3333, 0.5, 0.4786], ["C", 0.5, 0.8333, 0.4786], ["C", 0.5, 0.3333, 0.4786], ["C", 0.6667, 0.6667, 0.4786], ["C", 0.8333, 0.0, 0.4786], ["C", 0.6667, 0.1667, 0.4786], ["C", 0.8333, 0.5, 0.4786], ["C", 0.0, 0.8333, 0.4786], ["C", 0.0, 0.3333, 0.4786], ["Si", 0.1667, 0.6667, 0.437], ["Si", 0.3333, 0.0, 0.437], ["Si", 0.1667, 0.1667, 0.437], ["Si", 0.3333, 0.5, 0.437], ["Si", 0.5, 0.8333, 0.437], ["Si", 0.5, 0.3333, 0.437], ["Si", 0.6667, 0.6667, 0.437], ["Si", 0.8333, 0.0, 0.437], ["Si", 0.6667, 0.1667, 0.437], ["Si", 0.8333, 0.5, 0.437], ["Si", 0.0, 0.8333, 0.437], ["Si", 0.0, 0.3333, 0.437], ["C", 1.0, 0.5, 0.4233], ["C", 0.1667, 0.8333, 0.4233], ["C", 0.0, 0.0, 0.4233], ["C", 0.1667, 0.3333, 0.4233], ["C", 0.3333, 0.6667, 0.4233], ["C", 0.3333, 0.1667, 0.4233], ["C", 0.5, 0.5, 0.4233], ["C", 0.6667, 0.8333, 0.4233], ["C", 0.5, 1.0, 0.4233], ["C", 0.6667, 0.3333, 0.4233], ["C", 0.8333, 0.6667, 0.4233], ["C", 0.8333, 0.1667, 0.4233], ["Si", 1.0, 0.5, 0.3816], ["Si", 0.1667, 0.8333, 0.3816], ["Si", 0.0, 0.0, 0.3816], ["Si", 0.1667, 0.3333, 0.3816], ["Si", 0.3333, 0.6667, 0.3816], ["Si", 0.3333, 0.1667, 0.3816], ["Si", 0.5, 0.5, 0.3816], ["Si", 0.6667, 0.8333, 0.3816], ["Si", 0.5, 1.0, 0.3816], ["Si", 0.6667, 0.3333, 0.3816], ["Si", 0.8333, 0.6667, 0.3816], ["Si", 0.8333, 0.1667, 0.3816], ["C", 0.1667, 0.6667, 0.3677], ["C", 0.3333, 0.0, 0.3677], ["C", 0.1667, 0.1667, 0.3677], ["C", 0.3333, 0.5, 0.3677], ["C", 0.5, 0.8333, 0.3677], ["C", 0.5, 0.3333, 0.3677], ["C", 0.6667, 0.6667, 0.3677], ["C", 0.8333, 0.0, 0.3677], ["C", 0.6667, 0.1667, 0.3677], ["C", 0.8333, 0.5, 0.3677], ["C", 0.0, 0.8333, 0.3677], ["C", 0.0, 0.3333, 0.3677], ["H", 0.1667, 0.6667, 0.3442], ["H", 0.3333, 0.0, 0.3442], ["H", 0.1667, 0.1667, 0.3442], ["H", 0.3333, 0.5, 0.3442], ["H", 0.5, 0.8333, 0.3442], ["H", 0.5, 0.3333, 0.3442], ["H", 0.6667, 0.6667, 0.3442], ["H", 0.8333, 0.0, 0.3442], ["H", 0.6667, 0.1667, 0.3442], ["H", 0.8333, 0.5, 0.3442], ["H", 0.0, 0.8333, 0.3442], ["H", 0.0, 0.3333, 0.3442], ["Si", 0.0025, 0.5031, 0.9985], ["Si", 0.1644, 0.8364, 0.9998], ["Si", 0.9967, 0.0026, 0.0007], ["Si", 0.1649, 0.3322, 0.9994], ["Si", 0.3356, 0.6637, 0.0006], ["Si", 0.3327, 0.1667, 0.9993], ["Si", 0.504, 0.5031, 0.0007], ["Si", 0.6681, 0.8354, 0.0005], ["Si", 0.4935, 0.9962, 0.9994], ["Si", 0.6629, 0.3329, 0.999], ["Si", 0.8334, 0.6701, 0.0011], ["Si", 0.8256, 0.1637, 0.9996], ["C", 0.168, 0.6688, 0.0131], ["C", 0.3308, 0.0003, 0.0137], ["C", 0.1664, 0.1672, 0.0134], ["C", 0.3331, 0.4968, 0.0139], ["C", 0.5002, 0.8332, 0.0138], ["C", 0.4993, 0.3341, 0.0135], ["C", 0.6674, 0.6691, 0.0145], ["C", 0.8312, 0.0016, 0.0145], ["C", 0.6611, 0.1662, 0.0131], ["C", 0.8327, 0.5, 0.0125], ["C", 0.9989, 0.8357, 0.0141], ["C", 0.9973, 0.3331, 0.0125], ["Si", 0.1669, 0.6671, 0.0551], ["Si", 0.3329, 0.0001, 0.0553], ["Si", 0.1668, 0.1669, 0.0552], ["Si", 0.3331, 0.4991, 0.0555], ["Si", 0.5001, 0.8335, 0.0554], ["Si", 0.4999, 0.3331, 0.0553], ["Si", 0.6668, 0.6673, 0.0559], ["Si", 0.8328, 0.0003, 0.0557], ["Si", 0.6655, 0.1666, 0.0551], ["Si", 0.8332, 0.4995, 0.055], ["Si", 0.0, 0.834, 0.0556], ["Si", 0.9995, 0.3334, 0.0548], ["C", 0.1667, 0.5, 0.0692], ["C", 0.3333, 0.8333, 0.0692], ["C", 0.1667, 1.0, 0.0692], ["C", 0.3333, 0.3333, 0.0692], ["C", 0.5, 0.6667, 0.0692], ["C", 0.5, 0.1667, 0.0692], ["C", 0.6667, 0.5, 0.0692], ["C", 0.8333, 0.8333, 0.0692], ["C", 0.6667, 1.0, 0.0692], ["C", 0.8333, 0.3333, 0.0692], ["C", 0.0, 0.6667, 0.0692], ["C", 0.0, 0.1667, 0.0692], ["Si", 0.1667, 0.5, 0.1109], ["Si", 0.3333, 0.8333, 0.1109], ["Si", 0.1667, 1.0, 0.1109], ["Si", 0.3333, 0.3333, 0.1109], ["Si", 0.5, 0.6667, 0.1109], ["Si", 0.5, 0.1667, 0.1109], ["Si", 0.6667, 0.5, 0.1109], ["Si", 0.8333, 0.8333, 0.1109], ["Si", 0.6667, 1.0, 0.1109], ["Si", 0.8333, 0.3333, 0.1109], ["Si", 0.0, 0.6667, 0.1109], ["Si", 0.0, 0.1667, 0.1109], ["C", 0.1667, 0.6667, 0.1248], ["C", 0.3333, 0.0, 0.1248], ["C", 0.1667, 0.1667, 0.1248], ["C", 0.3333, 0.5, 0.1248], ["C", 0.5, 0.8333, 0.1248], ["C", 0.5, 0.3333, 0.1248], ["C", 0.6667, 0.6667, 0.1248], ["C", 0.8333, 0.0, 0.1248], ["C", 0.6667, 0.1667, 0.1248], ["C", 0.8333, 0.5, 0.1248], ["C", 0.0, 0.8333, 0.1248], ["C", 0.0, 0.3333, 0.1248], ["Si", 0.1667, 0.6667, 0.1663], ["Si", 0.3333, 0.0, 0.1663], ["Si", 0.1667, 0.1667, 0.1663], ["Si", 0.3333, 0.5, 0.1663], ["Si", 0.5, 0.8333, 0.1663], ["Si", 0.5, 0.3333, 0.1663], ["Si", 0.6667, 0.6667, 0.1663], ["Si", 0.8333, 0.0, 0.1663], ["Si", 0.6667, 0.1667, 0.1663], ["Si", 0.8333, 0.5, 0.1663], ["Si", 0.0, 0.8333, 0.1663], ["Si", 0.0, 0.3333, 0.1663], ["C", 1.0, 0.5, 0.18], ["C", 0.1667, 0.8333, 0.18], ["C", 0.0, 0.0, 0.18], ["C", 0.1667, 0.3333, 0.18], ["C", 0.3333, 0.6667, 0.18], ["C", 0.3333, 0.1667, 0.18], ["C", 0.5, 0.5, 0.18], ["C", 0.6667, 0.8333, 0.18], ["C", 0.5, 1.0, 0.18], ["C", 0.6667, 0.3333, 0.18], ["C", 0.8333, 0.6667, 0.18], ["C", 0.8333, 0.1667, 0.18], ["Si", 1.0, 0.5, 0.2217], ["Si", 0.1667, 0.8333, 0.2217], ["Si", 0.0, 0.0, 0.2217], ["Si", 0.1667, 0.3333, 0.2217], ["Si", 0.3333, 0.6667, 0.2217], ["Si", 0.3333, 0.1667, 0.2217], ["Si", 0.5, 0.5, 0.2217], ["Si", 0.6667, 0.8333, 0.2217], ["Si", 0.5, 1.0, 0.2217], ["Si", 0.6667, 0.3333, 0.2217], ["Si", 0.8333, 0.6667, 0.2217], ["Si", 0.8333, 0.1667, 0.2217], ["C", 0.1667, 0.6667, 0.2356], ["C", 0.3333, 0.0, 0.2356], ["C", 0.1667, 0.1667, 0.2356], ["C", 0.3333, 0.5, 0.2356], ["C", 0.5, 0.8333, 0.2356], ["C", 0.5, 0.3333, 0.2356], ["C", 0.6667, 0.6667, 0.2356], ["C", 0.8333, 0.0, 0.2356], ["C", 0.6667, 0.1667, 0.2356], ["C", 0.8333, 0.5, 0.2356], ["C", 0.0, 0.8333, 0.2356], ["C", 0.0, 0.3333, 0.2356], ["H", 0.1667, 0.6667, 0.2592], ["H", 0.3333, 0.0, 0.2592], ["H", 0.1667, 0.1667, 0.2592], ["H", 0.3333, 0.5, 0.2592], ["H", 0.5, 0.8333, 0.2592], ["H", 0.5, 0.3333, 0.2592], ["H", 0.6667, 0.6667, 0.2592], ["H", 0.8333, 0.0, 0.2592], ["H", 0.6667, 0.1667, 0.2592], ["H", 0.8333, 0.5, 0.2592], ["H", 0.0, 0.8333, 0.2592], ["H", 0.0, 0.3333, 0.2592], ["O", 0.126, 0.4119, 0.8011], ["O", 0.0067, 0.4992, 0.6398], ["Ga", 0.2129, 0.3729, 0.8328], ["Y", 0.4667, 0.3315, 0.6711], ["O", 0.2935, 0.056, 0.7441], ["Y", 0.5918, 0.9399, 0.93], ["O", 0.1618, 0.3297, 0.9629], ["Y", 0.7414, 0.3717, 0.812], ["O", 0.4839, 0.9453, 0.7358], ["O", 0.2229, 0.5424, 0.9048], ["O", 0.9136, 0.5238, 0.6976], ["Y", 0.5296, 0.1777, 0.7425], ["O", 0.9363, 0.5485, 0.8335], ["O", 0.8415, 0.1664, 0.6399], ["O", 0.8111, 0.7279, 0.7265], ["O", 0.5409, 0.1675, 0.9057], ["O", 0.6683, 0.8354, 0.641], ["O", 0.8312, 0.3255, 0.7722], ["O", 0.0195, 0.6967, 0.7643], ["Y", 0.2335, 0.8202, 0.7345], ["O", 0.3541, 0.4778, 0.7093], ["O", 0.7804, 0.0908, 0.9024], ["O", 0.0558, 0.702, 0.906], ["O", 0.7077, 0.5148, 0.7781], ["O", 0.8073, 0.1464, 0.9639], ["Ga", 0.9969, 0.1717, 0.6619], ["O", 0.7375, 0.7435, 0.8139], ["Y", 0.046, 0.4954, 0.8718], ["Y", 0.2083, 0.8549, 0.8692], ["Y", 0.9761, 0.1727, 0.9345], ["O", 0.6982, 0.1955, 0.7103], ["O", 0.3375, 0.169, 0.9633], ["O", 0.0131, 0.318, 0.6864], ["Ga", 0.4866, 0.0312, 0.8223], ["O", 0.0091, 0.5167, 0.9621], ["O", 0.739, 0.9679, 0.7669], ["O", 0.4795, 0.9819, 0.9638], ["Y", 0.1088, 0.0791, 0.7256], ["Y", 0.7323, 0.0188, 0.7215], ["O", 0.0725, 0.314, 0.8626], ["O", 0.6196, 0.7997, 0.6998], ["Y", 0.0544, 0.6885, 0.6681], ["Y", 0.532, 0.5167, 0.8041], ["O", 0.8721, 0.0714, 0.8268], ["Y", 0.229, 0.7148, 0.9352], ["Ga", 0.4854, 0.2407, 0.9371], ["O", 0.2533, 0.7168, 0.692], ["O", 0.4311, 0.3438, 0.9108], ["Y", 0.9279, 0.1835, 0.7835], ["Y", 0.0199, 0.0798, 0.8613], ["Y", 0.2683, 0.0997, 0.7951], ["Y", 0.84, 0.5062, 0.9335], ["Y", 0.8689, 0.7879, 0.7733], ["Y", 0.1334, 0.6456, 0.8012], ["Y", 0.7979, 0.6781, 0.8601], ["Y", 0.576, 0.5927, 0.7259], ["Y", 0.4885, 0.8281, 0.7751], ["O", 0.1819, 0.8683, 0.6376], ["Y", 0.0029, 0.8628, 0.9322], ["O", 0.1532, 0.8379, 0.9635], ["Ga", 0.7096, 0.1986, 0.8854], ["O", 0.8311, 0.6791, 0.9647], ["O", 0.7839, 0.6708, 0.9117], ["O", 0.3471, 0.3305, 0.7821], ["O", 0.6846, 0.8068, 0.8667], ["O", 0.8571, 0.6848, 0.6416], ["O", 0.5035, 0.0016, 0.6401], ["O", 0.0146, 0.8673, 0.8568], ["O", 0.2441, 0.18, 0.687], ["O", 0.5015, 0.6322, 0.7669], ["O", 0.3381, 0.1607, 0.6375], ["Ga", 0.66, 0.6784, 0.9408], ["O", 0.388, 0.8538, 0.9005], ["O", 0.5864, 0.3883, 0.7162], ["O", 0.3535, 0.0495, 0.8456], ["O", 0.1613, 0.3185, 0.639], ["O", 0.6749, 0.8345, 0.9639], ["O", 0.26, 0.6565, 0.7606], ["O", 0.2292, 0.6875, 0.8483], ["O", 0.6564, 0.3377, 0.9618], ["O", 0.0607, 0.2386, 0.7451], ["O", 0.915, 0.0337, 0.6938], ["O", 0.6473, 0.19, 0.8472], ["Y", 0.4558, 0.2664, 0.8672], ["O", 0.4889, 0.4962, 0.6415], ["Y", 0.2526, 0.4432, 0.756], ["Y", 0.3428, 0.4716, 0.9323], ["O", 0.2391, 0.2118, 0.8392], ["O", 0.0515, 0.0554, 0.9076], ["O", 0.0096, 0.0112, 0.6404], ["O", 0.5237, 0.6908, 0.9167], ["O", 0.3319, 0.6597, 0.6389], ["Y", 0.8179, 0.3254, 0.6721], ["Ga", 0.1806, 0.0224, 0.6607], ["Ga", 0.7162, 0.893, 0.8303], ["O", 0.0473, 0.0063, 0.7767], ["O", 0.523, 0.5166, 0.9643], ["O", 0.0799, 0.8851, 0.6921], ["O", 0.8415, 0.3867, 0.8959], ["O", 0.5394, 0.8856, 0.8245], ["O", 0.9879, 0.0079, 0.9648], ["Y", 0.4767, 0.8324, 0.6679], ["O", 0.3155, 0.8863, 0.796], ["Y", 0.4373, 0.707, 0.8711], ["O", 0.5231, 0.174, 0.793], ["Y", 0.8376, 0.497, 0.7411], ["Y", 0.8181, 0.8179, 0.6753], ["Y", 0.2207, 0.4885, 0.6747], ["O", 0.6224, 0.4511, 0.8432], ["O", 0.6544, 0.3356, 0.6417], ["O", 0.3412, 0.6485, 0.965], ["O", 0.3927, 0.5271, 0.8409]]}, "structure_after_r2scan": {"lattice_angstrom": [[9.228, 5.328, 0.0], [-9.228, 5.328, 0.0], [0.0, 0.0, 45.42]], "sites_fractional": [["Si", 0.9986, 0.4981, 0.6037], ["Si", 0.171, 0.8404, 0.602], ["Si", 0.0005, 0.0019, 0.6023], ["Si", 0.166, 0.3307, 0.6029], ["Si", 0.3322, 0.6655, 0.6027], ["Si", 0.3344, 0.1667, 0.6016], ["Si", 0.4978, 0.5009, 0.6052], ["Si", 0.6652, 0.8334, 0.604], ["Si", 0.5008, 0.0018, 0.6047], ["Si", 0.6626, 0.3341, 0.6055], ["Si", 0.8354, 0.6681, 0.6048], ["Si", 0.8323, 0.167, 0.6036], ["C", 0.1654, 0.6678, 0.5901], ["C", 0.3372, 0.0024, 0.5885], ["C", 0.1666, 0.1662, 0.5888], ["C", 0.3318, 0.4988, 0.5898], ["C", 0.4994, 0.8338, 0.5899], ["C", 0.4999, 0.3358, 0.59], ["C", 0.6669, 0.6667, 0.591], ["C", 0.8327, 0.0005, 0.59], ["C", 0.6668, 0.1689, 0.5908], ["C", 0.8318, 0.4996, 0.5908], ["C", 0.0002, 0.835, 0.5895], ["C", 0.9999, 0.3327, 0.5897], ["Si", 0.1662, 0.6667, 0.5481], ["Si", 0.3345, 0.0004, 0.5476], ["Si", 0.1665, 0.1665, 0.5475], ["Si", 0.3332, 0.4995, 0.5481], ["Si", 0.4999, 0.8335, 0.5483], ["Si", 0.5005, 0.3342, 0.5483], ["Si", 0.6665, 0.6662, 0.5487], ["Si", 0.833, 0.9999, 0.5481], ["Si", 0.6665, 0.1672, 0.5486], ["Si", 0.8325, 0.4996, 0.5487], ["Si", 0.9996, 0.8334, 0.5479], ["Si", 0.9998, 0.3332, 0.5481], ["C", 0.1667, 0.5, 0.5342], ["C", 0.3333, 0.8333, 0.5342], ["C", 0.1667, 1.0, 0.5342], ["C", 0.3333, 0.3333, 0.5342], ["C", 0.5, 0.6667, 0.5342], ["C", 0.5, 0.1667, 0.5342], ["C", 0.6667, 0.5, 0.5342], ["C", 0.8333, 0.8333, 0.5342], ["C", 0.6667, 1.0, 0.5342], ["C", 0.8333, 0.3333, 0.5342], ["C", 0.0, 0.6667, 0.5342], ["C", 0.0, 0.1667, 0.5342], ["Si", 0.1667, 0.5, 0.4925], ["Si", 0.3333, 0.8333, 0.4925], ["Si", 0.1667, 1.0, 0.4925], ["Si", 0.3333, 0.3333, 0.4925], ["Si", 0.5, 0.6667, 0.4925], ["Si", 0.5, 0.1667, 0.4925], ["Si", 0.6667, 0.5, 0.4925], ["Si", 0.8333, 0.8333, 0.4925], ["Si", 0.6667, 1.0, 0.4925], ["Si", 0.8333, 0.3333, 0.4925], ["Si", 0.0, 0.6667, 0.4925], ["Si", 0.0, 0.1667, 0.4925], ["C", 0.1667, 0.6667, 0.4786], ["C", 0.3333, 0.0, 0.4786], ["C", 0.1667, 0.1667, 0.4786], ["C", 0.3333, 0.5, 0.4786], ["C", 0.5, 0.8333, 0.4786], ["C", 0.5, 0.3333, 0.4786], ["C", 0.6667, 0.6667, 0.4786], ["C", 0.8333, 0.0, 0.4786], ["C", 0.6667, 0.1667, 0.4786], ["C", 0.8333, 0.5, 0.4786], ["C", 0.0, 0.8333, 0.4786], ["C", 0.0, 0.3333, 0.4786], ["Si", 0.1667, 0.6667, 0.437], ["Si", 0.3333, 0.0, 0.437], ["Si", 0.1667, 0.1667, 0.437], ["Si", 0.3333, 0.5, 0.437], ["Si", 0.5, 0.8333, 0.437], ["Si", 0.5, 0.3333, 0.437], ["Si", 0.6667, 0.6667, 0.437], ["Si", 0.8333, 0.0, 0.437], ["Si", 0.6667, 0.1667, 0.437], ["Si", 0.8333, 0.5, 0.437], ["Si", 0.0, 0.8333, 0.437], ["Si", 0.0, 0.3333, 0.437], ["C", 1.0, 0.5, 0.4233], ["C", 0.1667, 0.8333, 0.4233], ["C", 0.0, 0.0, 0.4233], ["C", 0.1667, 0.3333, 0.4233], ["C", 0.3333, 0.6667, 0.4233], ["C", 0.3333, 0.1667, 0.4233], ["C", 0.5, 0.5, 0.4233], ["C", 0.6667, 0.8333, 0.4233], ["C", 0.5, 1.0, 0.4233], ["C", 0.6667, 0.3333, 0.4233], ["C", 0.8333, 0.6667, 0.4233], ["C", 0.8333, 0.1667, 0.4233], ["Si", 1.0, 0.5, 0.3816], ["Si", 0.1667, 0.8333, 0.3816], ["Si", 0.0, 0.0, 0.3816], ["Si", 0.1667, 0.3333, 0.3816], ["Si", 0.3333, 0.6667, 0.3816], ["Si", 0.3333, 0.1667, 0.3816], ["Si", 0.5, 0.5, 0.3816], ["Si", 0.6667, 0.8333, 0.3816], ["Si", 0.5, 1.0, 0.3816], ["Si", 0.6667, 0.3333, 0.3816], ["Si", 0.8333, 0.6667, 0.3816], ["Si", 0.8333, 0.1667, 0.3816], ["C", 0.1667, 0.6667, 0.3677], ["C", 0.3333, 0.0, 0.3677], ["C", 0.1667, 0.1667, 0.3677], ["C", 0.3333, 0.5, 0.3677], ["C", 0.5, 0.8333, 0.3677], ["C", 0.5, 0.3333, 0.3677], ["C", 0.6667, 0.6667, 0.3677], ["C", 0.8333, 0.0, 0.3677], ["C", 0.6667, 0.1667, 0.3677], ["C", 0.8333, 0.5, 0.3677], ["C", 0.0, 0.8333, 0.3677], ["C", 0.0, 0.3333, 0.3677], ["H", 0.1667, 0.6667, 0.3442], ["H", 0.3333, 0.0, 0.3442], ["H", 0.1667, 0.1667, 0.3442], ["H", 0.3333, 0.5, 0.3442], ["H", 0.5, 0.8333, 0.3442], ["H", 0.5, 0.3333, 0.3442], ["H", 0.6667, 0.6667, 0.3442], ["H", 0.8333, 0.0, 0.3442], ["H", 0.6667, 0.1667, 0.3442], ["H", 0.8333, 0.5, 0.3442], ["H", 0.0, 0.8333, 0.3442], ["H", 0.0, 0.3333, 0.3442], ["Si", 0.0005, 0.4998, 0.999], ["Si", 0.166, 0.8333, 0.9987], ["Si", 0.997, 0.9996, 0.0003], ["Si", 0.1637, 0.3308, 0.9992], ["Si", 0.3391, 0.668, 0.9999], ["Si", 0.3313, 0.1661, 0.9994], ["Si", 0.5035, 0.5011, 0.0009], ["Si", 0.6688, 0.8343, 0.9999], ["Si", 0.4972, 0.0022, 0.9994], ["Si", 0.6624, 0.3306, 0.9997], ["Si", 0.833, 0.6677, 0.0009], ["Si", 0.8283, 0.1648, 1.0], ["C", 0.1683, 0.6669, 0.0126], ["C", 0.3305, 0.9994, 0.0133], ["C", 0.1652, 0.166, 0.0134], ["C", 0.3333, 0.4979, 0.0131], ["C", 0.5026, 0.8365, 0.0133], ["C", 0.4986, 0.3325, 0.0138], ["C", 0.6674, 0.668, 0.0143], ["C", 0.8321, 0.0001, 0.0142], ["C", 0.6639, 0.167, 0.0138], ["C", 0.8321, 0.4986, 0.0127], ["C", 0.0003, 0.8334, 0.0135], ["C", 0.9984, 0.333, 0.013], ["Si", 0.167, 0.6668, 0.0548], ["Si", 0.3324, 0.9996, 0.0551], ["Si", 0.1665, 0.1666, 0.0552], ["Si", 0.333, 0.4992, 0.0551], ["Si", 0.5007, 0.8342, 0.0551], ["Si", 0.4996, 0.3328, 0.0554], ["Si", 0.6668, 0.6672, 0.0557], ["Si", 0.8329, 0.9998, 0.0555], ["Si", 0.666, 0.1668, 0.0553], ["Si", 0.833, 0.4992, 0.0551], ["Si", 0.0004, 0.8336, 0.0553], ["Si", 0.9998, 0.3334, 0.055], ["C", 0.1667, 0.5, 0.0692], ["C", 0.3333, 0.8333, 0.0692], ["C", 0.1667, 1.0, 0.0692], ["C", 0.3333, 0.3333, 0.0692], ["C", 0.5, 0.6667, 0.0692], ["C", 0.5, 0.1667, 0.0692], ["C", 0.6667, 0.5, 0.0692], ["C", 0.8333, 0.8333, 0.0692], ["C", 0.6667, 1.0, 0.0692], ["C", 0.8333, 0.3333, 0.0692], ["C", 0.0, 0.6667, 0.0692], ["C", 0.0, 0.1667, 0.0692], ["Si", 0.1667, 0.5, 0.1109], ["Si", 0.3333, 0.8333, 0.1109], ["Si", 0.1667, 1.0, 0.1109], ["Si", 0.3333, 0.3333, 0.1109], ["Si", 0.5, 0.6667, 0.1109], ["Si", 0.5, 0.1667, 0.1109], ["Si", 0.6667, 0.5, 0.1109], ["Si", 0.8333, 0.8333, 0.1109], ["Si", 0.6667, 1.0, 0.1109], ["Si", 0.8333, 0.3333, 0.1109], ["Si", 0.0, 0.6667, 0.1109], ["Si", 0.0, 0.1667, 0.1109], ["C", 0.1667, 0.6667, 0.1248], ["C", 0.3333, 0.0, 0.1248], ["C", 0.1667, 0.1667, 0.1248], ["C", 0.3333, 0.5, 0.1248], ["C", 0.5, 0.8333, 0.1248], ["C", 0.5, 0.3333, 0.1248], ["C", 0.6667, 0.6667, 0.1248], ["C", 0.8333, 0.0, 0.1248], ["C", 0.6667, 0.1667, 0.1248], ["C", 0.8333, 0.5, 0.1248], ["C", 0.0, 0.8333, 0.1248], ["C", 0.0, 0.3333, 0.1248], ["Si", 0.1667, 0.6667, 0.1663], ["Si", 0.3333, 0.0, 0.1663], ["Si", 0.1667, 0.1667, 0.1663], ["Si", 0.3333, 0.5, 0.1663], ["Si", 0.5, 0.8333, 0.1663], ["Si", 0.5, 0.3333, 0.1663], ["Si", 0.6667, 0.6667, 0.1663], ["Si", 0.8333, 0.0, 0.1663], ["Si", 0.6667, 0.1667, 0.1663], ["Si", 0.8333, 0.5, 0.1663], ["Si", 0.0, 0.8333, 0.1663], ["Si", 0.0, 0.3333, 0.1663], ["C", 1.0, 0.5, 0.18], ["C", 0.1667, 0.8333, 0.18], ["C", 0.0, 0.0, 0.18], ["C", 0.1667, 0.3333, 0.18], ["C", 0.3333, 0.6667, 0.18], ["C", 0.3333, 0.1667, 0.18], ["C", 0.5, 0.5, 0.18], ["C", 0.6667, 0.8333, 0.18], ["C", 0.5, 1.0, 0.18], ["C", 0.6667, 0.3333, 0.18], ["C", 0.8333, 0.6667, 0.18], ["C", 0.8333, 0.1667, 0.18], ["Si", 1.0, 0.5, 0.2217], ["Si", 0.1667, 0.8333, 0.2217], ["Si", 0.0, 0.0, 0.2217], ["Si", 0.1667, 0.3333, 0.2217], ["Si", 0.3333, 0.6667, 0.2217], ["Si", 0.3333, 0.1667, 0.2217], ["Si", 0.5, 0.5, 0.2217], ["Si", 0.6667, 0.8333, 0.2217], ["Si", 0.5, 1.0, 0.2217], ["Si", 0.6667, 0.3333, 0.2217], ["Si", 0.8333, 0.6667, 0.2217], ["Si", 0.8333, 0.1667, 0.2217], ["C", 0.1667, 0.6667, 0.2356], ["C", 0.3333, 0.0, 0.2356], ["C", 0.1667, 0.1667, 0.2356], ["C", 0.3333, 0.5, 0.2356], ["C", 0.5, 0.8333, 0.2356], ["C", 0.5, 0.3333, 0.2356], ["C", 0.6667, 0.6667, 0.2356], ["C", 0.8333, 0.0, 0.2356], ["C", 0.6667, 0.1667, 0.2356], ["C", 0.8333, 0.5, 0.2356], ["C", 0.0, 0.8333, 0.2356], ["C", 0.0, 0.3333, 0.2356], ["H", 0.1667, 0.6667, 0.2592], ["H", 0.3333, 0.0, 0.2592], ["H", 0.1667, 0.1667, 0.2592], ["H", 0.3333, 0.5, 0.2592], ["H", 0.5, 0.8333, 0.2592], ["H", 0.5, 0.3333, 0.2592], ["H", 0.6667, 0.6667, 0.2592], ["H", 0.8333, 0.0, 0.2592], ["H", 0.6667, 0.1667, 0.2592], ["H", 0.8333, 0.5, 0.2592], ["H", 0.0, 0.8333, 0.2592], ["H", 0.0, 0.3333, 0.2592], ["O", 0.1628, 0.3783, 0.7992], ["O", 0.9977, 0.4932, 0.64], ["Ga", 0.2272, 0.3491, 0.8346], ["Y", 0.4522, 0.3295, 0.6718], ["O", 0.2702, 0.0095, 0.7451], ["Y", 0.5594, 0.9085, 0.9311], ["O", 0.1574, 0.3234, 0.9627], ["Y", 0.7467, 0.338, 0.8137], ["O", 0.485, 0.9295, 0.7345], ["O", 0.2036, 0.4923, 0.907], ["O", 0.9007, 0.5219, 0.6988], ["Y", 0.5023, 0.1702, 0.7424], ["O", 0.9368, 0.5212, 0.8353], ["O", 0.8379, 0.169, 0.6403], ["O", 0.8329, 0.7703, 0.7315], ["O", 0.5313, 0.1259, 0.9067], ["O", 0.6642, 0.8372, 0.6401], ["O", 0.899, 0.3412, 0.7808], ["O", 0.0256, 0.6598, 0.7642], ["Y", 0.2365, 0.787, 0.7368], ["O", 0.3715, 0.4687, 0.7054], ["O", 0.7611, 0.0494, 0.9052], ["O", 0.0409, 0.669, 0.9039], ["O", 0.7152, 0.4728, 0.7768], ["O", 0.8173, 0.1547, 0.9645], ["Ga", 0.9924, 0.1763, 0.6622], ["O", 0.7329, 0.7063, 0.813], ["Y", 0.0388, 0.4579, 0.8728], ["Y", 0.1989, 0.8089, 0.866], ["Y", 0.9676, 0.1538, 0.9348], ["O", 0.7189, 0.2143, 0.719], ["O", 0.3338, 0.1724, 0.9633], ["O", 0.0145, 0.3272, 0.687], ["Ga", 0.4886, 0.9981, 0.8215], ["O", 0.0001, 0.5067, 0.9624], ["O", 0.7338, 0.9677, 0.769], ["O", 0.4912, 0.0102, 0.9635], ["Y", 0.0794, 0.0249, 0.7259], ["Y", 0.7297, 0.0137, 0.7238], ["O", 0.0722, 0.2839, 0.8602], ["O", 0.621, 0.7929, 0.6993], ["Y", 0.045, 0.6803, 0.6682], ["Y", 0.5362, 0.4798, 0.8021], ["O", 0.8702, 0.0361, 0.8283], ["Y", 0.2013, 0.6656, 0.9345], ["Ga", 0.4831, 0.2013, 0.9392], ["O", 0.2463, 0.705, 0.692], ["O", 0.4411, 0.3135, 0.9104], ["Y", 0.9472, 0.1533, 0.7856], ["Y", 0.0269, 0.0497, 0.8603], ["Y", 0.2661, 0.0594, 0.7952], ["Y", 0.827, 0.4857, 0.9333], ["Y", 0.885, 0.7515, 0.776], ["Y", 0.1231, 0.5791, 0.7992], ["Y", 0.7959, 0.6453, 0.8605], ["Y", 0.6005, 0.5952, 0.724], ["Y", 0.4913, 0.8018, 0.7741], ["O", 0.1799, 0.8617, 0.638], ["Y", 0.0019, 0.8465, 0.9323], ["O", 0.1564, 0.8257, 0.9622], ["Ga", 0.7032, 0.1641, 0.8872], ["O", 0.829, 0.6702, 0.9643], ["O", 0.7782, 0.6512, 0.9117], ["O", 0.3738, 0.2861, 0.7751], ["O", 0.6817, 0.7709, 0.866], ["O", 0.8525, 0.6811, 0.641], ["O", 0.5019, 0.9999, 0.6406], ["O", 0.0124, 0.8369, 0.8544], ["O", 0.246, 0.1508, 0.691], ["O", 0.5095, 0.6025, 0.7656], ["O", 0.3295, 0.16, 0.6376], ["Ga", 0.6579, 0.6677, 0.9409], ["O", 0.3651, 0.8114, 0.8997], ["O", 0.5809, 0.3766, 0.7141], ["O", 0.3508, 0.0106, 0.8446], ["O", 0.1599, 0.3162, 0.6395], ["O", 0.6732, 0.828, 0.963], ["O", 0.2645, 0.6161, 0.7591], ["O", 0.225, 0.6377, 0.8471], ["O", 0.6531, 0.3274, 0.9625], ["O", 0.0633, 0.2063, 0.7445], ["O", 0.9075, 0.0377, 0.6926], ["O", 0.6431, 0.1566, 0.8487], ["Y", 0.4596, 0.2311, 0.867], ["O", 0.4862, 0.4968, 0.6412], ["Y", 0.2674, 0.4049, 0.7521], ["Y", 0.3443, 0.433, 0.9317], ["O", 0.2503, 0.1853, 0.8384], ["O", 0.0465, 0.035, 0.9069], ["O", 0.0068, 0.0121, 0.6399], ["O", 0.5123, 0.6584, 0.9162], ["O", 0.3302, 0.6594, 0.6388], ["Y", 0.8099, 0.3247, 0.6729], ["Ga", 0.175, 0.015, 0.66], ["Ga", 0.7146, 0.8579, 0.8298], ["O", 0.0427, 0.9813, 0.7809], ["O", 0.5212, 0.5096, 0.9645], ["O", 0.0483, 0.8698, 0.6879], ["O", 0.8331, 0.3534, 0.8975], ["O", 0.5376, 0.8509, 0.8241], ["O", 0.9879, 0.9968, 0.9642], ["Y", 0.4766, 0.8294, 0.6678], ["O", 0.3167, 0.8513, 0.7942], ["Y", 0.4401, 0.6777, 0.8706], ["O", 0.5343, 0.1419, 0.7921], ["Y", 0.8478, 0.4427, 0.7427], ["Y", 0.8176, 0.8252, 0.672], ["Y", 0.2254, 0.4902, 0.6743], ["O", 0.6242, 0.4171, 0.8423], ["O", 0.6517, 0.3331, 0.6419], ["O", 0.3576, 0.6717, 0.9642], ["O", 0.4084, 0.4986, 0.8416]]}, "definitions": "The barrier for holes is the channel's valence edge less the insulator's, and that for electrons is the insulator's conduction edge less the channel's. By our own rule, the glass's valence edge passes over one filled level for every 20 anions, which in oxides usually puts it 0.2 to 0.7 eV under the highest, and with nitrogen can put it further. Its conduction edge passes over up to as many empty levels that are spread over fewer than ten atoms.", "run_times": ["r²SCAN and HSE06 on the channel's crystal (8 atoms): 8 s on 16 vCPUs (Intel Xeon).", "melt, quench and vibrations of the glass with PET-MAD, 6 runs (100 atoms): 1,269 to 1,953 s each on 4 vCPUs (AMD EPYC).", "r²SCAN relaxation of the glass in the DFT code, 6 runs (100 atoms): 99 to 642 s each on 16 vCPUs (AMD EPYC, Intel Xeon).", "levels of the glass in the DFT code, once with HSE06 and twice with dielectric-dependent PBE0, 6 runs (100 atoms): 203 to 307 s each on 16 vCPUs (AMD EPYC).", "melt and quench of the insulator on the channel with PET-MAD, 10 runs (280 atoms): 1,130 to 2,402 s each on 16 vCPUs (AMD EPYC).", "r²SCAN relaxation of the stack in the DFT code, 10 runs (376 atoms): 203 to 528 s each on 16 vCPUs (AMD EPYC, Intel Xeon)."]}